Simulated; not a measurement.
{"formula": "Cd(OH)Cl", "space_group": "P6_3mc", "property": "lattice thermal conductivity", "of": {"temperature_K": 300}, "method": {"name": "the phonons' Boltzmann equation with three-phonon, four-phonon and isotope scattering, and wave-like tunnelling between branches, on forces from r²SCAN+rVV10", "program": "The DFT code, phono3py 4.13 and FourPhonon 1.3, with our own scripts for the force constants", "known_error": "In our tests near 300 K, some in PBEsol, crystals that were too anharmonic for this method or had imaginary modes came out at 0.3 to 4 times the measured value."}, "notes": ["Wavevectors q are in the reciprocal axes of the conventional cell.", "The remaining notes are on the crystal's structure and ground state.", "The gap in r²SCAN+rVV10 is typically 20 to 30% too narrow, by our tests."], "caution": "Some of these results are doubtful; see the notes after them.", "values": {"conductivity_W_per_m_K": null}, "structure": {"cell": {"a": 3.674, "c": 10.079}, "sites": [["Cd", "2b", "1/3", "2/3", 0], ["O", "2a", 0, 0, 0.0773], ["H", "2a", 0, 0, 0.1735], ["Cl", "2b", "1/3", "2/3", 0.3311]], "relaxed_in": "r²SCAN+rVV10", "starting_structure": "a measured one from the Crystallography Open Database"}, "ground_state": {"method": "r²SCAN+rVV10", "program": "dft", "energy_above_hull_meV_per_atom": 0, "magnetic_order": "none"}, "notes_on_the_results": {"notes": ["The conductivity isn't settled, since the calculation gives its phonons a mean width of 13.4% of their frequencies, which is too wide for the method, whose limit is 8%. That width may be the method's error, since the crystal has stiff bonds, with phonons up to 3715 cm⁻¹, and where such bonds swing, as in a molecular ion, this method can overstate four-phonon scattering. Without four-phonon scattering, whose calculated rates are unsure once they are so high, the mean width would be 5.2%. The fitted force constants give no imaginary phonon.", "The solution itself came to 3.21 W/(m K), as a mean over directions. That and the figures below may be far off, and count as no values. In our tests, crystals that were too anharmonic mostly came out at 0.4 to 0.9 times their measured conductivities, but CuI at 4 times. The force constants were fitted to the forces in 108 randomly displaced supercells, with Born charges found by perturbation theory with r²SCAN.", "By direction, the solution came to 3.60 W/(m K) in the plane of a and b, and 2.44 along c. The lowest isn't settled, since much of it is tunnelling between modes, which this method overestimates across weakly bound layers or chains.", "The heat capacity is 2.10 MJ/(m³ K). In displacements as large as classical thermal motion's, the cubic forces are 25% of the harmonic ones. The strongest bonds set that figure, which says little of a loosely held atom. Over all the modes, most of which carry little heat, the phonons' widths are on average 13.4% of their frequencies, and would be 5.2% without four-phonon scattering. Four-phonon collisions make 17% of the scattering of those that carry the heat.", "Half of the heat is carried by phonons below 52 cm⁻¹, and nine tenths below 116, in a spectrum that reaches 3715 and whose widest gap runs from 787 to 3697. Half is carried by free paths of over 16 nm, in modes that hold 1.5% of the heat capacity. Half is carried by phonons that are faster than 2.2 km/s, and half by those that live longer than 6.4 ps. These medians follow whichever modes still carry the heat, so more scattering can raise them.", "By frequency, in steps of 20 cm⁻¹ from zero, the shares of the heat are 16, 25, 16, 15, 10, 9, 3 and 2%, with 4% above 160. By branch, counted from the lowest at each wavevector, the first 6 carry 10, 18, 25, 14, 15 and 10%, and the other 18 together 8%.", "These are the 8 modes with the largest shares of the heat on this mesh of 1,445 wavevectors, each with its number of equivalent wavevectors, its frequency, speed and lifetime, and their joint share: branch 3 at q = (1/17, 0, 0), ×6, 29 cm⁻¹, 4.6 km/s, 38 ps, 7.0%; branch 2 at q = (1/17, 0, 0), ×6, 14 cm⁻¹, 2.2 km/s, 110 ps, 4.7%; branch 2 at q = (1/17, 0, 1/5), ×12, 20 cm⁻¹, 2.1 km/s, 55 ps, 4.2%; branch 3 at q = (1/17, 0, 1/5), ×12, 35 cm⁻¹, 3.8 km/s, 13 ps, 3.4%; branch 3 at q = (0, 0, 1/5), ×2, 25 cm⁻¹, 3.7 km/s, 61 ps, 3.1%; branch 1 at q = (1/17, 0, 1/5), ×12, 18 cm⁻¹, 2.0 km/s, 40 ps, 2.7%; branch 1 at q = (1/17, 0, 0), ×6, 11 cm⁻¹, 1.9 km/s, 63 ps, 2.0%; branch 4 at q = (1/17, 1/17, 1/5), ×12, 52 cm⁻¹, 4.0 km/s, 8.7 ps, 1.9%. The modes nearest Γ also stand for the longer waves that the mesh misses, so their shares, and those of the lowest frequencies, depend on the mesh. The four-phonon rates are sampled at random, so the lifetime and share of a mode that is scattered mostly that way can be far off.", "It would be 20% higher without four-phonon scattering, 1% higher with one isotope of each element, and the same by relaxation times, which treat every collision as resisting the flow. Tunnelling between modes gives 14% of it, or 0.45 W/(m K), which is left out of the shares of the heat above. Our own correction for the longest sound waves, which phono3py's mesh samples poorly, gives 10% of the conductivity. In grains of 100 nm, whose walls scatter every phonon, it is 2.48 W/(m K), or 77% as much. That includes 0.45 W/(m K) of tunnelling, which was calculated again with the walls' scattering added to the modes' widths. Of the heat in those grains, tunnelling aside, half is carried below 67 cm⁻¹ and nine tenths below 134, and the lowest three branches carry 43%. Tunnelling isn't calculated again for the mean values without four-phonon scattering and with one isotope of each element, but is held at 0.45 W/(m K).", "By the fitted force constants, the lowest optical mode at Γ is 39 cm⁻¹, moving the atoms mostly perpendicular to c, with 75% of its kinetic energy on Cd and 15% on Cl; and the lowest mode of the waves that double the cell, at A, is 27 cm⁻¹, moving the atoms mostly perpendicular to c, with 71% of its kinetic energy on Cd and 19% on Cl. Under 40 cm⁻¹ the fit can be off by tens of cm⁻¹, and can hide a weak instability. A mode can be low because its atoms are heavy, so these shares needn't show which atom is held most loosely.", "At 300 K its phonons are strongly damped. Heat then also shifts their frequencies, which is left out, and can change the value by a third or more. The widths and the four-phonon share may be too high, and the conductivity too low, since the crystal has stiff bonds, with phonons up to 3715 cm⁻¹, and where such bonds swing, as in a molecular ion, this method can overstate four-phonon scattering. Hydrogen's zero-point motion is large, and its effect on the force constants is left out. In our test, r²SCAN gave LiH 1.5 times its measured conductivity, and NaH 3 times a pressed pellet's.", "A separate calculation of its harmonic spectrum, by frozen waves, found no imaginary mode at its own wavevectors."]}, "run_times": {"this_property": ["Drawing of randomly displaced supercells: 1 s on 4 vCPUs (AMD EPYC).", "r²SCAN+rVV10 single point, 48 runs (40 atoms): from 6 s to 10 s (both of those: 2×2×2 k-mesh) on 16 vCPUs (AMD EPYC), summing to 6.1 min.", "r²SCAN+rVV10 single point, 64 runs: from 6 s (24 atoms, 2×2×2 k-mesh) to 14 s (32 atoms, 2×2×2 k-mesh) on 4 vCPUs, summing to 11 min.", "r²SCAN DFPT permittivity and Born charges with their ground state (8 atoms, 108 k-points, further k-points of its own for the field's response): 15 s on 4 vCPUs (AMD EPYC).", "phono3py and FourPhonon, phonon Boltzmann transport with three-phonon scattering and randomly sampled four-phonon processes, after a fit of force constants to given forces (8 atoms, 1,445 three-phonon q-points): 3.1 min on 16 vCPUs (AMD EPYC).", "Together these used 3.2 vCPU-hours."]}}